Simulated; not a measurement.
{"formula": "Na2LiIrH6", "space_group": "P-3m1", "property": "electric field gradients and quadrupole couplings", "method": {"name": "r²SCAN", "program": "dft", "known_error": "These runs use's own PAW data, which differ from the ground state's."}, "notes": ["The gradients are for atoms at rest. Vzz is the tensor's principal value of largest size. A coupling is the size of eQVzz/h, for the isotope's tabulated quadrupole moment Q (Stone, IAEA, INDC(NDS)-0833, 2021).", "Spin–orbit coupling is left out, which can move the gradients at and beside Ir. In our tests it moved some heavy elements' by next to nothing, and Bi's in Bi₂Se₃ by over half.", "Our tests had no ²H.", "The remaining notes are on the crystal's structure and ground state.", "The gap in r²SCAN is typically 20 to 30% too narrow, by our tests.", "With spin–orbit coupling a gap in r²SCAN is usually too narrow, so it needn't be nearer the real one than the gap without."], "values": {"sites": {"Na": {"Vzz_1e21_V_per_m2": 1.51, "asymmetry": 0.0, "isotope": "23Na", "quadrupole_coupling_size_MHz": 3.8, "highest_NQR_line_MHz": 1.9}, "Li": {"Vzz_1e21_V_per_m2": -0.31, "asymmetry": 0.0, "isotope": "7Li", "quadrupole_coupling_size_MHz": 0.299, "highest_NQR_line_MHz": 0.15}, "Ir": {"Vzz_1e21_V_per_m2": 2.13, "asymmetry": 0.0, "Vzz_axis": "along c", "isotope": "191Ir", "quadrupole_coupling_size_MHz": 41.9, "highest_NQR_line_MHz": 21.0}, "H": {"Vzz_1e21_V_per_m2": 1.13, "asymmetry": 0.17, "isotope": "2H", "quadrupole_coupling_size_MHz": 0.078, "highest_NQR_line_MHz": 0.062}}}, "structure": {"cell": {"a": 5.199, "c": 4.993}, "sites": [["Na", "2d", "1/3", "2/3", 0.357], ["Li", "1a", 0, 0, 0], ["Ir", "1b", 0, 0, 0.5], ["H", "6i", 0.1496, 0.8504, 0.6986]], "relaxed_in": "r²SCAN", "starting_structure": "a calculated one from the Alexandria database"}, "ground_state": {"method": "r²SCAN", "program": "dft", "energy_above_hull_meV_per_atom": 0, "magnetic_order": "none"}, "notes_on_the_results": {"notes": ["By Löwdin's projections in the DFT code, Ir's d orbitals hold 8.19 electrons, and dxy + dx²−y² − (dxz + dyz)/2 − dz² is +0.07, with z along the axis of Vzz. These counts move charge from anions to cations, so they compare only between sites with like neighbours, and to about 0.03 electron. A positive imbalance makes Vzz more positive, but uneven p orbitals, which aren't counted, often outweigh it.", "The gradient at Ir is less sure than the known error says."]}, "run_times": {"this_property": ["r²SCAN single point with electric field gradients (10 atoms, 384 k-points): 15 s on 4 vCPUs (Intel Xeon).", "r²SCAN single point (10 atoms, 384 k-points): 11 s on 4 vCPUs (Intel Xeon).", "Together these used 1.7 vCPU-minutes."]}}